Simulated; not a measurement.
{"formula": "SrCaZnSbAs", "space_group": "Cmc2_1", "property": "spin–orbit splittings at the band edges", "method": {"name": "r²SCAN with spin–orbit coupling", "program": "dft", "known_error": "In our tests on 11 semiconductors with no atom heavier than tellurium, r²SCAN's split-off energies were typically 5% under the measured ones (in Carrier and Wei, arXiv:cond-mat/0403409), while its gaps are usually too narrow, and its spin splittings have had only one test against measurement (Sakano et al., arXiv:1205.3005)."}, "notes": ["The bands, and so the gap, were made self-consistent with spin–orbit coupling, with no atom moved.", "Coordinates of k are in the reciprocal axes of the conventional cell.", "The remaining notes are on the crystal's structure and ground state.", "Without spin–orbit coupling, a narrow gap in r²SCAN+rVV10 of a compound of Sb, Te, Hg or Tl can be too wide as well as too narrow.", "With spin–orbit coupling a gap in r²SCAN+rVV10 is usually too narrow, so it needn't be nearer the real one than the gap without."], "values": {"r²SCAN_gap_without_the_coupling_eV": 0.76, "r²SCAN_gap_with_the_coupling_eV": 0.63, "valence_top_at": "near k = (0.01, 0.01, 0)", "conduction_bottom_at": "zone-boundary point k = (0, 1, 0)", "valence_split_off_energy_eV": 0.47, "valence_spin_splitting_meV": 9, "valence_spin_splitting_coefficient_α_eV_Å": 0.45, "conduction_spin_splitting_meV": 0, "conduction_spin_splitting_coefficient_α_eV_Å": 0.07}, "structure": {"cell": {"a": 4.406, "b": 17.424, "c": 6.981}, "sites": [["Sr", "4a", 0, 0.1928, 0], ["Ca", "4a", 0, 0.0167, 0.2731], ["Zn", "4a", 0, 0.4113, 0.1219], ["Sb", "4a", 0, 0.165, 0.516], ["As", "4a", 0, 0.4427, 0.4902]], "relaxed_in": "r²SCAN+rVV10", "starting_structure": "a calculated one from the Open Quantum Materials Database"}, "ground_state": {"method": "r²SCAN+rVV10", "program": "dft", "energy_above_hull_meV_per_atom": 0, "magnetic_order": "none"}, "notes_on_the_results": {"notes": ["Without the coupling, the valence edge at Γ has three levels within 275 meV. With it, the second pair of levels there lies 141 meV lower than the first, and the third 588 meV lower. That fits one threefold level which the crystal field has split, with a split-off energy of 467 meV, though the levels' orbitals weren't examined.", "Without the coupling, the conduction edge isn't a threefold level that lies clear of the other bands, so it gets no split-off energy.", "Spins at the valence edge: the band's two branches lie 8.9 meV apart. The edge lies 0.010 Å⁻¹ from Γ, where time reversal makes them meet, and 1.4 meV higher than the band there. Near Γ they part by 2αk, with a linear coefficient α of 0.45 eV Å along [1 0 0], 0.07 along [0 1 0], and next to nothing at right angles to both. The spins keep mostly to one axis, along [0 1 0]. Their component along it makes up 100% of their squared length, with each direction of k weighted by its splitting squared. Rashba's pattern makes up 46% of the spins' squared length, with the same weights.", "Spins at the conduction edge: the band's two branches lie within 1 meV of each other. Near the zone-boundary point k = (0, 1, 0) they part by 2αk, with a linear coefficient α of 0.07 eV Å along [1 0 0] and next to nothing across it. The spins keep mostly to one axis, along [0 1 0]. Their component along it makes up 96% of their squared length, with each direction of k weighted by its splitting squared. Rashba's pattern makes up 69% of the spins' squared length, with the same weights."]}, "run_times": {"this_property": ["r²SCAN single point, 2 runs (10 atoms): 15 s (40 k-points) and 28 s (162 k-points) on 4 vCPUs (AMD EPYC).", "r²SCAN single point with band energies (10 atoms, 120 k-points, bands at 119 k-points): 20 s on 16 vCPUs (AMD EPYC).", "r²SCAN single point with band energies, 2 runs (10 atoms, 120 k-points): 27 s (bands at 17 k-points) and 29 s (bands at 15 k-points) on 4 vCPUs (AMD EPYC).", "r²SCAN+SOC single point with band energies (10 atoms, 60 k-points, with a search for the band edges over many further k-points): 61 s on 16 vCPUs (AMD EPYC).", "Together these used 28 vCPU-minutes."]}}